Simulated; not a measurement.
{"formula": "EuAu", "space_group": "Pnma", "property": "magnetic ground state among collinear orders", "method": {"name": "r²SCAN", "program": "dft", "known_error": "On compounds whose moments are Eu's in our tests, it told rightly whether a magnet has a net moment or is an antiferromagnet in 40 of 65, gave a net moment to 25 of the 51 antiferromagnets, and gave moments to all 6 that have no magnetic order. Its competing phases and elements may have used one too. Put on one zero, their energies agreed within 0.13 meV per atom in nine of ten, but about one magnetic run in fifty ended in another state."}, "notes": ["The moments are spins alone, and a site's is that within a sphere whose radius is about 0.4 of its atom's shortest bond.", "The values with spin–orbit coupling rest on a further run, with no atom moved and the spins started along c. All the others leave it out.", "The polarisation is averaged over about 0.1 eV.", "Eu's filled 4f levels lie too high, and can add states of one spin at the Fermi level, so the polarisation may be far too large.", "r²SCAN puts Eu's filled 4f levels too high, which narrows the gap of a compound of divalent Eu or closes it, and its volume can be 5% too small.", "r²SCAN can choose the wrong magnetic order in a metal."], "caution": "Some of these results are doubtful; see the notes after them.", "structure": {"cell": {"a": 7.697, "b": 4.707, "c": 5.986}, "sites": [["Eu", "4c", 0.1826, 0.25, 0.1392], ["Au", "4c", 0.0402, 0.25, 0.6433]], "relaxed_in": "r²SCAN", "starting_structure": "a calculated one from the Materials Project"}, "values": {"magnetic_order": "ferromagnetic", "kind_of_order_is_decided_in_this_method": true, "net_moment_μB_per_formula_unit": 7.23, "magnetisation_T": 1.55, "site_moments_μB": {"Eu": 6.87}, "spin_polarisation_at_fermi_level_percent": 35, "with_spin_orbit": {"sizes_of_spin_moments_μB": {"Eu": 6.81}, "net_spin_moment_μB_per_formula_unit": 7.15}, "without_it_on_the_same_k_points": {"sizes_of_spin_moments_μB": {"Eu": 6.87}, "net_spin_moment_μB_per_formula_unit": 7.24}, "list_of_orders": [{"order": "parallel spins", "energy_meV_per_magnetic_atom": 0}, {"order": "spins opposed in half of the Eu–Eu pairs at 3.95 Å, all at 4.03 Å and half at 4.07 Å", "energy_meV_per_magnetic_atom": 15.7}, {"order": "spins opposed in half of the Eu–Eu pairs at 3.95 Å, half at 4.03 Å and all at 4.07 Å", "energy_meV_per_magnetic_atom": 18.1}, {"order": "spins opposed in half of the Eu–Eu pairs at 3.95 Å, half at 4.03 Å and half at 4.07 Å", "energy_meV_per_magnetic_atom": 19.1}, {"order": "spins opposed in all of the Eu–Eu pairs at 3.95 Å, none at 4.03 Å and all at 4.07 Å", "energy_meV_per_magnetic_atom": 21}]}, "ground_state": {"method": "r²SCAN", "program": "dft", "energy_above_hull_meV_per_atom": 0}, "notes_on_the_results": {"notes": ["By their coarse meshes of k-points, the list's energies can be several meV off.", "This is the lowest state found from 13 collinear starts. The list's distances and energies, per Eu, are from rougher runs with fewer k-points, on the structure relaxed from parallel spins. With the two compared states relaxed and with the full k-points, the best other state lies 15.5 meV per Eu higher. The list leaves out further states, from +19.6 up.", "Spin–orbit coupling takes the ground state's density of states at the Fermi level from 0.70 to 1.00 per eV per atom. So large a change may come from a sharp peak, and is then unreliable."]}}